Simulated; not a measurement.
{"formula": "Cu2CdGeTe2S2", "space_group": "C2", "property": "point defect", "of": {"defect": "Ni on Cu's site"}, "method": {"name": "HSE06 supercell at one k-point, with the atoms held where r²SCAN left them after a search in PBEsol, and corrected for its size", "program": "VASP 6.6.1, with our DFT code for the band gap and the permittivities, and pydefect 0.10.1 for the correction", "known_error": "Twelve levels of V to Ni in five semiconductors, none an oxide or halide, lay 0.2 eV too near the valence band on average and up to 0.75."}, "notes": ["Charges from +3 to −1 were calculated, in a supercell of 48 atoms whose images lie 10.8 Å apart. There, at one mean-value k-point, away from Γ, VASP relaxed 23 defect structures with PBEsol, and then, with r²SCAN, the best at each charge that the defect held. A relaxation stops, often at its first step in the second functional, once it is predicted to gain under 4 meV more in the first or 8 meV in the second, and that gain is counted. One that runs out of steps may have up to 50 meV left. The size correction (after Kumagai and Oba) uses a static permittivity of 12.1 to 13.6 by axis, from our DFT code's perturbation theory with r²SCAN. That functional gives this crystal a direct gap of only 0.41 eV, so the permittivity is a rough one, from a coarse k-mesh that avoids the points of high symmetry.", "Where Ni has a partly filled d or f shell, its levels are less sure, since its structures and spins come from semilocal functionals, and a hybrid too can misplace such a shell.", "Only the nearest neighbours are listed, so longer bonds may be left out.", "The remaining notes are on the crystal's structure and ground state.", "r²SCAN puts Cu's and Ag's filled d levels too high, so such a compound's gap is typically 0.6 to 1.1 eV too narrow, and can close."], "values": {"host_band_gap_eV": 1.04, "stable_charges": [1, 0], "transition_levels": [{"charges": "+1/0", "above_valence_band_eV": 0.32, "below_conduction_band_eV": 0.73}]}, "structure": {"cell": {"a": 12.505, "b": 5.831, "c": 5.839, "beta": 116.08}, "sites": [["Cu", "4c", 0.2502, 0, 0.3031], ["Cd", "2a", 0, 0.479, 0], ["Ge", "2b", 0, 0.0397, 0.5], ["Te", "4c", 0.142, 0.7794, 0.8721], ["S", "4c", 0.1306, 0.2427, 0.3984]], "relaxed_in": "r²SCAN", "starting_structure": "a calculated one from the Open Quantum Materials Database"}, "ground_state": {"method": "r²SCAN", "program": "our DFT code", "energy_above_hull_meV_per_atom": 41, "magnetic_order": "none"}, "notes_on_the_results": {"notes": ["VASP then ran HSE06 on three of the defect's structures and on the perfect cell, with the atoms held. Those are the states that were stable in r²SCAN or might become so, with any other spin that lay lowest in PBEsol but that neither of the two could hold, and the hybrid hasn't tested any other charge. The valence-band top is the perfect cell's highest level, moved by r²SCAN's step from its k-point to the true top, and the gap of 1.0 eV is HSE06's by our DFT code. These values leave out spin–orbit coupling, which narrows the ground state's gap by 0.05 eV.", "As the Fermi level rises through the gap, the defect's charge goes from +1 to 0. (+1/0) lies 0.32 eV above the valence-band top and 0.73 eV below the conduction-band bottom. No negative state was found to be stable in the gap.", "Counting from the valence-band top, the study from r²SCAN's energies, in the same gap, has (+1/0) at 0.55 eV.", "At a charge of +1, with two unpaired electrons and 79% of the atoms' spin on one Ni, it has 2 S at 2.26 Å and 2 Te at 2.61 Å, where Cu had 2 S at 2.29 Å and 2 Te at 2.60 Å. At a charge of 0, with one unpaired electron and 92% of the atoms' spin on one Ni, it has 2 S at 2.22 to 2.27 Å and 2 Te at 2.57 Å, where Cu had 2 S at 2.29 Å and 2 Te at 2.60 Å."]}, "run_times": {"this_property": ["Our DFT code, r²SCAN single point (8 atoms, 48 k-points): 9 s on 4 vCPUs (AMD EPYC).", "Our DFT code, HSE06 single point with band energies (8 atoms, 75 k-points, bands at 1 k-point): 76 s on 16 vCPUs (AMD EPYC).", "Our DFT code, r²SCAN single point with band energies (8 atoms, 5×5×5 k-mesh, bands at 4 k-points): 16 s on 4 vCPUs (AMD EPYC).", "Our DFT code, r²SCAN DFPT permittivity and Born charges with their ground state (8 atoms, 48 k-points): 2.9 min on 16 vCPUs (AMD EPYC).", "Our DFT code, r²SCAN DFPT Γ-point phonons with their ground state (8 atoms, 48 k-points): 14 min on 16 vCPUs (AMD EPYC).", "pydefect, finite-size charge corrections, 26 runs: 2 to 3 s each on 4 vCPUs, summing to 67 s.", "Its runs, timed or not, include those on the perfect crystal, and the semilocal search for the defect's structures."]}}